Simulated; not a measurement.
{"formula": "KNa2BiBr6", "space_group": "R3", "property": "spin–orbit splittings at the band edges", "method": {"name": "r²SCAN with spin–orbit coupling", "program": "dft", "known_error": "In our tests on 11 semiconductors with no atom heavier than tellurium, r²SCAN's split-off energies were typically 5% under the measured ones (in Carrier and Wei, arXiv:cond-mat/0403409), while its gaps are usually too narrow, and its spin splittings have had only one test against measurement (Sakano et al., arXiv:1205.3005)."}, "notes": ["The bands, and so the gap, were made self-consistent with spin–orbit coupling, with no atom moved.", "Coordinates of k are in the reciprocal axes of the conventional cell.", "The remaining notes are on the crystal's structure and ground state.", "Without spin–orbit coupling, the gap in r²SCAN+rVV10 of a compound of Pb, Bi or Po can be far wider than the real one, as it is in PbTe and Bi₂Te₃.", "With spin–orbit coupling a gap in r²SCAN+rVV10 is usually too narrow, so it needn't be nearer the real one than the gap without."], "values": {"r²SCAN_gap_without_the_coupling_eV": 4.01, "r²SCAN_gap_with_the_coupling_eV": 2.85, "valence_top_at": "near k = (0.33, −0.25, 0.08)", "conduction_bottom_at": "near k = (0.25, −0.17, 0.17)", "valence_spin_splitting_meV": 98, "conduction_spin_splitting_meV": 71}, "structure": {"cell": {"a": 7.488, "c": 20.252}, "sites": [["K", "3a", 0, 0, 0], ["Na", "3a", 0, 0, 0.1962], ["Na", "3a", 0, 0, 0.7116], ["Bi", "3a", 0, 0, 0.5185], ["Br", "9b", 0.0064, 0.3456, 0.7789], ["Br", "9b", 0.0685, 0.717, 0.2751]], "relaxed_in": "r²SCAN+rVV10", "starting_structure": "a calculated one from the Alexandria database"}, "ground_state": {"method": "r²SCAN+rVV10", "program": "dft", "energy_above_hull_meV_per_atom": 27, "magnetic_order": "none"}, "notes_on_the_results": {"notes": ["Without the coupling, the conduction edge at the zone-boundary point k = (0, 0, 1.5) has three levels within 336 meV. With it, the second pair of levels there lies 1.57 eV higher than the first, and the third 1.87 eV higher. The closest fit to one threefold level has a split-off energy of 1.70 eV. That doesn't count as a value, since levels so far apart may be unrelated, and fit by chance.", "Without the coupling, the valence edge isn't a threefold level that lies clear of the other bands, so it gets no split-off energy.", "Spins at the valence edge: the band's two branches lie 98 meV apart. The edge is a valley away from the k-points at which time reversal makes them meet, so it has no linear coefficient. Of such points the band comes nearest to the edge at the zone-boundary point k = (0.5, 0, 0.5), 98 meV lower, near which its branches part by 2αk, with α of 0.29 eV Å roughly along [3 1 1], 0.23 roughly along [1 2 0], and next to nothing at right angles to both.", "Spins at the conduction edge: the band's two branches lie 71 meV apart. The edge is a valley away from the k-points at which time reversal makes them meet, so it has no linear coefficient. Of such points the band comes nearest to the edge at Γ, 17 meV higher, near which its branches part by 2αk, with α of 0.17 eV Å in every direction."]}, "run_times": {"this_property": ["r²SCAN single point, 2 runs (10 atoms): 10 s (3×3×3 k-mesh) and 23 s (5×5×5 k-mesh) on 4 vCPUs (Intel Xeon).", "r²SCAN single point with band energies, 3 runs (10 atoms, 3×3×3 k-mesh): from 16 s (bands at 30 k-points) to 33 s (bands at 52 k-points) on 4 vCPUs (Intel Xeon), summing to 69 s.", "r²SCAN+SOC single point with band energies (10 atoms, 3×3×3 k-mesh, with a search for the band edges over many further k-points): 28 s on 16 vCPUs (Intel Xeon).", "Together these used 14 vCPU-minutes."]}}